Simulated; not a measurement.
{"formula": "Ca2In2O5", "space_group": "Ima2", "property": "piezoelectric response", "method": {"name": "r²SCAN, from the Berry phases and stresses of strained cells, the Born charges and the vibrations at Γ, at 0 K", "program": "dft", "known_error": "In our tests of r²SCAN on three crystals like wurtzite, d₃₃ was 2 to 20% from the measured one, and a soft crystal's coefficients, or those whose electrons' and atoms' parts largely cancel, can be much further off."}, "notes": ["The coefficients are the independent ones of one domain, in Voigt's notation, with x along a and y in the plane of a and b. e is for a held strain, and d for a free crystal. Both change sign in the inverted crystal.", "The remaining notes are on the crystal's structure and ground state.", "The gap of an oxide of Zn, Cd, In or tetravalent Sn in r²SCAN is often half the real one."], "caution": "The crystal's structure or ground state is in some doubt; see the notes after the results.", "values": {"largest_longitudinal_e_C_per_m2": null, "largest_longitudinal_d_pC_per_N": null, "largest_shear_d_pC_per_N": null, "size_of_hydrostatic_d_pC_per_N": null, "largest_longitudinal_g_mV_m_per_N": null, "largest_thickness_coupling_k2_percent": null, "largest_shear_thickness_coupling_k2_percent": null, "largest_clamped_film_e31f_C_per_m2": null, "largest_harvesting_figure_GPa": null, "e_C_per_m2": null, "d_pC_per_N": null}, "structure": {"cell": {"a": 15.039, "b": 5.889, "c": 5.76}, "sites": [["Ca", "8c", 0.1103, 0.0164, 0], ["In", "4a", 0, 0, 0.4731], ["In", "4b", 0.25, 0.547, 0.0196], ["O", "4b", 0.25, 0.619, 0.38], ["O", "8c", 0.0335, 0.7393, 0.2292], ["O", "8c", 0.1395, 0.1137, 0.4018]], "relaxed_in": "r²SCAN", "starting_structure": "a guess, made by putting other elements into another crystal's structure, and relaxing or resizing it with learned potentials"}, "ground_state": {"method": "r²SCAN", "program": "dft", "energy_above_hull_meV_per_atom": 101, "magnetic_order": "none"}, "notes_on_the_results": {"notes": ["No reliable coefficients were found. With the atoms free, the lowest eigenvalue of the elastic constants, which counts a shear's constant twice, is −153.7 GPa, and still −58.5 GPa with the vibrations and strains stiffened by their likely error, so in this method the structure is mechanically unstable. The lowest eigenvalue belongs to the strain ε₅, with x along a and y in the plane of a and b. What the strained cells gave in r²SCAN follows. Those numbers are for a cell that is held in this shape, and don't count as results. Elastic constants, with the atoms free and no field: C₁₁ = 160, C₁₂ = 87.8, C₁₃ = 71.6, C₂₂ = 217, C₂₃ = 79.1, C₃₃ = 209, C₄₄ = 24.7, C₅₅ = −76.8 and C₆₆ = 40.6 GPa. Piezoelectric stress coefficients, with x along a and y in the plane of a and b: e₁₅ = −0.79, e₂₄ = −0.28, e₃₁ = −0.54, e₃₂ = −0.32 and e₃₃ = 0.87 C/m².", "The remaining notes are on the crystal's structure and ground state.", "Another structure of this formula, one from the Materials Project in space group Pnma, lies 31 meV per atom below the crystal."]}, "run_times": {"this_property": ["r²SCAN DFPT Γ-point phonons, permittivity and Born charges with their ground state (18 atoms, 64 k-points, further k-points of its own for the field's response): 2.5 min on 16 vCPUs (Intel Xeon).", "r²SCAN single point with Berry-phase polarisation (18 atoms, 6×6×6 k-mesh): 53 s on 4 vCPUs (Intel Xeon).", "r²SCAN single point with Berry-phase polarisation, 6 runs (18 atoms, 6×6×6 k-mesh): 15 to 37 s each on 16 vCPUs (Intel Xeon), summing to 2.2 min.", "Together these used 79 vCPU-minutes."]}}